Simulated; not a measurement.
{"formula": "SrTa2O6", "space_group": "Pnma", "property": "the gap, split-off energies, and Rashba and valley splittings of an insulator", "method": {"name": "a study of the band edges with spin–orbit coupling, starting from the crystal as relaxed in r²SCAN", "program": "dft", "settings": {"functional": "r2SCAN"}, "run_in": "r²SCAN with spin–orbit coupling", "as_run": ["The DFT code calculated the crystal again in r²SCAN with spin–orbit coupling, self-consistently and with no atom moved."], "in_general": "The DFT code finds the band edges self-consistently with spin–orbit coupling, on the ground state's structure. A Rashba or other linear coefficient is half the slope at which the spins' branches part, from where time reversal joins them. In r²SCAN, split-off energies lie typically 5% under the measurements in Carrier and Wei (arXiv:cond-mat/0403409). One giant Rashba splitting matches Sakano's photoemission (arXiv:1205.3005). The gaps are too narrow. The DFT code gives the levels and spins. Our own scripts take their differences and slopes, and take the crystal field out of a split-off energy by Hopfield's model."}, "notes": ["The DFT code calculated the crystal again in r²SCAN with spin–orbit coupling, self-consistently and with no atom moved.", "The crystal has an inversion, which with time reversal keeps every level twofold, so no band's spins are split."], "values": {"band_gap_with_spin–orbit_coupling_in_r²SCAN_in_eV": 3.8, "split-off_energy_of_the_valence_edge_in_r²SCAN_in_eV": null, "spin_splitting_at_the_valence_edge_in_r²SCAN_in_meV": 0, "linear_coefficient_of_the_valence_edge's_spin_splitting_in_r²SCAN_in_eV_Å": 0, "share_of_Rashba's_pattern_in_the_valence_edge's_spins_in_r²SCAN_in_%": 0, "share_of_the_valence_edge's_spins_on_one_axis_in_r²SCAN_in_%": null, "overall_share_of_the_valence_edge's_spins_on_one_axis_in_r²SCAN_in_%": null, "split-off_energy_of_the_conduction_edge_in_r²SCAN_in_eV": null, "spin_splitting_at_the_conduction_edge_in_r²SCAN_in_meV": 0, "linear_coefficient_of_the_conduction_edge's_spin_splitting_in_r²SCAN_in_eV_Å": 0, "share_of_Rashba's_pattern_in_the_conduction_edge's_spins_in_r²SCAN_in_%": 0, "share_of_the_conduction_edge's_spins_on_one_axis_in_r²SCAN_in_%": null, "overall_share_of_the_conduction_edge's_spins_on_one_axis_in_r²SCAN_in_%": null, "valley_splitting_of_the_valence_edge_in_r²SCAN_in_meV": 0}, "structure": {"cell": {"a": 11.044, "b": 7.638, "c": 5.625}, "sites": [["Sr", "4c", 0.0394, 0.25, 0.0378], ["Ta", "8d", 0.1426, 0.5043, 0.5354], ["O", "4c", 0.1461, 0.25, 0.4695], ["O", "4c", 0.3702, 0.25, 0.1384], ["O", "8d", 0.0242, 0.5337, 0.2819], ["O", "8d", 0.2134, 0.0489, 0.859]], "relaxed_in": "r²SCAN", "starting_structure": "a measured one from the Crystallography Open Database"}, "notes_on_the_results": {"notes": ["Band gap with the coupling: 3.80 eV, direct, at Γ, against 3.83 eV without it.", "Without the coupling, neither edge is a threefold level that lies clear of the other bands, so no split-off energy is given."]}, "run_times": {"this_calculation": ["r²SCAN+SOC single point with band energies (36 atoms, 24 k-points, with a search for the band edges over many further k-points): 1.9 min on 16 vCPUs (Intel Xeon)."]}}